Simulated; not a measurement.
{"material": "amorphous Al₆₈Y₃₂ oxide", "nominal_atomic_percent": {"Al": 27.2, "O": 60.0, "Y": 12.8}, "how_its_cells_were_made": "The learned potential PET-MAD-S 1.6 cooled 6 melts of about 100 atoms (starting temperature 3500 to 3900 K) at 76 to 85 K/ps, with its pressure corrected to DFT's, to 45% of their starting temperature, and then to 300 K in a few ps. VASP, in r²SCAN+rVV10 without spin, then relaxed each glass's atoms and volume at 0 K. Springs kept the hot anions from pairing. So fast a quench leaves more disorder than a real glass has, and the composition may really crystallise or unmix.", "cell": "Number 3 of 6. One cell's values scatter about the glass's.", "atoms_in_the_cell": {"Al": 27, "O": 60, "Y": 13}, "structure": {"method": "A learned potential's quench, last relaxed in r²SCAN+rVV10 by our DFT code.", "cubic_cell_side_angstrom": 10.67, "positions_angstrom": {"Al": [[9.65, 0.21, 2.93], [9.73, 1.01, 7.44], [2.69, 0.81, 9.61], [0.52, 5.4, 9.36], [6.21, 1.12, 3.66], [3.74, 1.78, 1.61], [9.23, 7.11, 0.98], [5.32, 9.47, 4.54], [5.86, 6.61, 0.01], [8.23, 10.0, 5.24], [5.61, 4.73, 5.39], [7.41, 3.2, 7.65], [4.12, 7.28, 2.22], [3.9, 7.42, 5.38], [0.84, 6.55, 6.2], [8.16, 4.83, 10.12], [1.47, 6.89, 0.96], [7.13, 9.62, 1.61], [0.99, 1.11, 5.0], [10.02, 2.51, 9.94], [0.8, 3.41, 1.52], [3.91, 2.02, 4.88], [7.44, 9.09, 9.64], [9.53, 8.58, 7.6], [3.02, 6.59, 9.02], [10.53, 5.76, 3.32], [8.94, 5.64, 7.19]], "O": [[4.52, 1.63, 3.12], [7.06, 2.52, 2.9], [8.75, 2.36, 6.91], [6.53, 7.56, 9.41], [1.55, 4.93, 5.7], [1.49, 10.24, 9.32], [2.85, 8.03, 1.25], [10.13, 1.42, 4.14], [6.7, 9.8, 8.12], [1.2, 4.91, 0.51], [9.16, 8.94, 9.27], [4.01, 5.53, 2.29], [4.45, 3.78, 4.47], [7.87, 4.78, 8.35], [9.04, 6.27, 2.54], [5.12, 0.55, 5.1], [1.41, 6.42, 2.77], [5.45, 7.83, 1.22], [2.18, 2.31, 4.56], [9.25, 9.38, 3.93], [4.95, 6.21, 6.11], [0.67, 1.35, 6.76], [6.12, 10.09, 2.97], [0.15, 4.05, 3.05], [1.67, 10.17, 5.01], [6.39, 10.19, 0.06], [2.52, 3.04, 1.79], [8.77, 4.99, 5.59], [6.48, 3.46, 6.2], [4.43, 8.97, 6.09], [4.99, 2.78, 0.74], [8.51, 3.2, 10.57], [8.0, 8.34, 0.83], [3.74, 2.17, 6.66], [3.92, 0.0, 8.63], [9.49, 5.94, 10.31], [10.59, 5.88, 7.66], [4.32, 6.01, 10.09], [6.9, 8.78, 5.22], [4.4, 8.03, 3.79], [9.18, 10.13, 6.72], [10.41, 6.86, 4.74], [2.42, 5.04, 8.54], [2.59, 2.47, 9.31], [0.09, 3.69, 8.94], [0.06, 7.96, 1.16], [9.6, 0.99, 9.19], [8.42, 0.26, 1.63], [0.49, 8.24, 7.1], [1.49, 6.95, 9.83], [6.83, 5.26, 0.52], [0.47, 10.31, 2.24], [6.59, 5.41, 4.07], [7.59, 0.87, 4.79], [3.38, 0.44, 0.56], [2.23, 7.48, 5.53], [8.35, 7.33, 6.96], [3.72, 8.04, 8.41], [0.17, 2.03, 0.71], [6.52, 2.2, 8.77]], "Y": [[10.56, 10.09, 0.09], [2.45, 4.46, 3.77], [8.54, 2.94, 4.71], [8.14, 6.91, 4.52], [3.29, 4.09, 10.5], [6.93, 1.74, 0.21], [1.88, 3.28, 7.27], [2.28, 9.47, 7.14], [5.83, 4.27, 2.4], [5.41, 0.88, 7.38], [6.01, 7.93, 7.33], [4.2, 9.21, 10.39], [0.9, 8.66, 3.62]]}}, "density": {"method": "The volume that VASP's r²SCAN+rVV10 gave after the learned potential's quench.", "known_error": "It was 4% from the measured density (root mean square) in 45 oxide glasses and dense films.", "g_per_cm3": 3.89}, "thermal_conductivity": {"method": "Calculated by the harmonic theory of Allen and Feldman, in r²SCAN+rVV10 without spin, by our plane-wave PAW DFT code. That relaxed the cell's atoms again at its volume, to 0.003 eV/Å, and found its force constants by perturbation theory, at 500 eV and Γ. They were interpolated to 4×4×4 wavevectors, with the long-ranged forces of the Born charges. A mode's diffusivity sums its couplings to the others by the heat flux, and we gave that sum's delta function a Gaussian's standard deviation of 1.3 meV, which is four spacings of the lower half of the modes. The modes have Bose–Einstein statistics, and the structure is frozen at every temperature. Anharmonicity, the long free paths of sound waves, any electrons' heat and a film's interfaces are left out.", "known_error": "It usually reads low, and it failed its check on films. For about 55 bulk oxide glasses at room temperature, it gave a median 0.8 of the measured value, and 0.65 to 1.1 for eight in ten. About a quarter of those were measured as diffusivities, which we multiplied by our own heat capacities. For 19 oxide and nitride films the median was 0.8 too, but that range was 0.5 to 1.6, and it predicted the changes between one laboratory's films no better than assuming none. In–Zn and In–Ga–Zn oxides read 0.45 to 0.75, and no oxide of Hf or Zr could be checked. Other temperatures are nearly unchecked, and the cold values can be much lower still, as Si₃N₄'s was at 100 K.", "at_300_k_w_per_m_k": 1.0, "along_x_y_and_z_at_300_k_w_per_m_k": [1.0, 0.993, 1.0], "by_temperature_w_per_m_k": {"100 K": 0.445, "150 K": 0.651, "200 K": 0.805, "250 K": 0.917, "300 K": 1.0, "400 K": 1.11, "500 K": 1.17, "600 K": 1.2}}, "dielectric_response": {"method": "Perturbation theory in r²SCAN+rVV10 by our DFT code, on a shifted 2×2×2 mesh, with the ions' part from the harmonic modes at Γ. One soft mode can dominate that part in a cell.", "known_error": "These weren't themselves checked against measurements. In 356 oxide cells both constants were a median 2% above those of a method in VASP, whose static constant erred by about 25% against measured oxides. That one was 1.6 to 1.8 times too high for five of nine films with much La or Zr, and only 0.4 to 0.6 of the four highest measured constants, those of Nb₂O₅, SrTa₂O₆, LaLuO₃ and a bismuth borate.", "electronic_dielectric_constant": 3.17, "static_dielectric_constant": 11.4, "mean_born_charges_e": {"Al": 2.69, "O": -2.0, "Y": 3.66}}, "run_times": ["r²SCAN+rVV10 relaxation, perturbation theory with a field and Allen–Feldman sums in our DFT code (100 atoms): 313 s on 16 vCPUs (AMD EPYC)."]}